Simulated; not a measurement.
{"formula": "HfCrSi", "space_group": "Pnma", "property": "Bader charges", "method": {"name": "r²SCAN, with Bader's analysis of the density", "program": "our DFT code", "known_error": "In our tests on over 100 crystals, our DFT code's and VASP's mean charges of an element differed by 0.01 e in the median, and by about 0.3 e at most, in perchlorates, where our DFT code's match a calculation with all the electrons."}, "notes": ["A Bader charge is not an oxidation state: in a salt it's usually smaller, and in an alloy it also counts how the atoms share the space.", "Our own script averages the atoms' charges, and gives any maximum of the density on a bond between two like atoms of a non-metal or metalloid to those atoms.", "Electrons between the atoms, as in an electride, count as an atom's unless the density has a maximum there.", "The values leave out spin–orbit coupling.", "The remaining notes are on the crystal's structure and ground state.", "r²SCAN puts the magnetic metals Cr, Fe and Co too low in energy beside many of their compounds, so one that has been made can seem unstable, most of all where that element is among its competing phases.", "r²SCAN can give a metal moments that are too large, or that the real one lacks, and can choose the wrong order.", "r²SCAN's large moments on Cr made several metals' volumes over 5% too large in our tests."], "caution": "The crystal's structure or ground state is in some doubt; see the notes after the results.", "structure": {"cell": {"a": 6.634, "b": 3.645, "c": 7.854}, "sites": [["Hf", "4c", 0.034, 0.25, 0.1701], ["Cr", "4c", 0.1316, 0.25, 0.5587], ["Si", "4c", 0.2624, 0.25, 0.8638]], "relaxed_in": "r²SCAN", "starting_structure": "a calculated one from the Materials Project"}, "values": {"mean_charges_e": {"Hf": 1.41, "Cr": 0.28, "Si": -1.68}, "mean_basin_volumes_Å3": {"Hf": 14.4, "Cr": 13.1, "Si": 19.9}}, "ground_state": {"method": "r²SCAN", "program": "our DFT code", "energy_above_hull_meV_per_atom": 11, "magnetic_order": "antiferromagnetic"}, "notes_on_the_results": {"notes": ["The remaining notes are on the crystal's structure and ground state.", "The crystal lies 11 meV per atom above another structure of this formula, one built by analogy with a form of HfVSi, in space group P4/nmm."]}, "run_times": {"this_property": ["Our DFT code, r²SCAN single point with Bader charges (12 atoms, 480 k-points, spin-polarised): 65 s on 16 vCPUs (AMD EPYC)."]}}